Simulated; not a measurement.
{"formula": "RuIr", "space_group": "P-6m2", "property": "plasma frequency and Fermi velocity", "method": {"name": "r²SCAN", "program": "The DFT code and BoltzTraP2 26.3.1", "known_error": "In our tests on 28 metals, its plasma frequencies missed the measured ones by 13% in the median and were mostly too high, most of all in the magnets Fe and FeSn, at 1.7 and 2.6 times the measured."}, "notes": ["BoltzTraP2 interpolated the bands from 3472 irreducible k-points. The sums over the Fermi surface are at 300 K, without spin–orbit coupling. The plasma frequency is Drude's, unscreened. All electrons are taken to have one mean free path λ, which isn't calculated. Correlations that make electrons heavier are left out."], "structure": {"cell": {"a": 2.721, "c": 4.322}, "sites": [["Ru", "1a", 0, 0, 0], ["Ir", "1d", "1/3", "2/3", 0.5]], "relaxed_in": "r²SCAN", "starting_structure": "a calculated one from the Materials Project"}, "values": {"plasma_frequency_eV": 8.22, "rms_fermi_velocity_1e5_m_per_s": 6.4, "resistivity_times_mean_free_path_1e-16_ohm_m2": 4.99, "lowest_plasma_frequency_eV": 8.0, "highest_plasma_frequency_eV": 8.32, "resistivity_times_mean_free_path_along_best_axis_1e-16_ohm_m2": 4.9, "resistivity_times_mean_free_path_along_worst_axis_1e-16_ohm_m2": 5.04}, "ground_state": {"method": "r²SCAN", "program": "dft", "energy_above_hull_meV_per_atom": 21, "magnetic_order": "none"}, "notes_on_the_results": {"notes": ["The plasma frequency is 8.32 eV in the ab plane and 8.00 along c, with a root mean square of 8.22. On their own k-mesh, these sums have 0.87 states per eV and atom at the Fermi level.", "The resistivity times λ is 5.04 × 10⁻¹⁶ Ω m² in the ab plane and 4.90 along c, with a harmonic mean of 4.99.", "The remaining notes are on the crystal's structure and ground state.", "The crystal lies 21 meV per atom above another structure of this formula, one from our own calculations in space group Pmma."]}, "run_times": {"this_property": ["r²SCAN single point with band energies, 8 runs (2 atoms, 1,764 k-points): from 7 s (bands at 198 k-points) to 14 s (bands at 1,736 k-points) on 4 vCPUs (Intel Xeon), summing to 77 s.", "BoltzTraP2, band interpolation and Boltzmann transport, 3 runs (2 atoms, 6 bands): from 18 s (488 irreducible k-points) to 25 s (1,254 irreducible k-points) on 4 vCPUs (AMD EPYC), summing to 62 s.", "BoltzTraP2, band interpolation and Boltzmann transport (2 atoms, 6 bands, 3,472 irreducible k-points): 80 s on 32 vCPUs (AMD EPYC).", "Together these used 52 vCPU-minutes."]}}